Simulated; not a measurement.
{"step": "Ti(CH3)Cl2* → Ti(CH3)Cl* + Cl*", "face": "C54-TiSi₂(111)", "about": "Part of a network of reactions for the thermal atomic layer deposition of TiSi2 on itself. The slab was cut from the crystal at rev-vdW-DF2's lattice (a = 4.805, b = 8.267, c = 8.541 Å), and is 6.9 Å thick, with its lowest 42% of atoms held and Si outermost. In rev-vdW-DF2 it had the lowest surface energy of 26 endings of 9 low-index faces that aren't polar, each in its smallest cell, at chemical potentials midway between those of the film's equilibria with its two neighbouring solids. In rev-vdW-DF2's tests of this slab with Cl, CO and an adatom, a finer k-mesh than the energies' moved an energy of adsorption by up to 0.01 eV (1.1%), a wider cell (where the site was the same) by 0.006 eV (0.5%), and more held layers by 0.04 eV (3.5%), where the percentages are of those energies' mean size. The film is taken to be this form of the crystal, though it may grow in another, or be amorphous.", "method": "Plane-wave PAW DFT in our DFT code. rev-vdW-DF2 made the structures and vibrations, from starts that learned potentials proposed, and r²SCAN+rVV10, optB88-vdW and RPBE are single points on those structures. optB88-vdW is close kin to rev-vdW-DF2, so their agreement shows little, and RPBE has no dispersion, so it binds large fragments too weakly. A star marks what is adsorbed. Each fragment is alone in its cell on a clean face, where a film that grows is crowded and rough. Energies are electronic, with no zero-point energy unless they say so. The slab is Ti24Si48, with its lowest 30 atoms held, in a cell of 1.36 nm² by 22.5 Å, with a dipole correction. Its k-mesh is 2×2 shifted for structures and 3×3 for energies, which are extrapolated from a Gaussian smearing of 0.2 eV. Each energy had a search for lower electronic states. rev-vdW-DF2's also tested for a magnet, and the other methods have spin only where it found one. Wavenumbers are with the slab held still, so by the reduced mass the stretch of a bond to one of its atoms is too low, by up to about half where that atom is much the lighter. Reactants and products are each at their lowest found, and apart, from runs that aren't among those timed here. Atoms count as bonded within 1.22 times the sum of their covalent radii plus 0.1 Å, and hollows of different stacking aren't told apart.", "search": "The learned potential PET-MAD began 18 scans and 40 guesses with the bonds half made, and refined the lowest, which it also tried at 24 other places. Another learned potential climbed from 32 copies of the lowest tops. DFT tried 3 of the lowest paths, and a lower one may exist. Moves between sites and conformers are taken to be faster than the step. One calculator jumped between all these structures, which is the likely cause of any warning on its trajectory's energy.", "known_errors": ["Against 15 barriers of small molecules on Ru, Rh, Ir and NiAl, derived from measurements (three are those of functionals that match molecular beams, one of them RPBE), the mean absolute error was 0.41 eV (46% of the mean size) in rev-vdW-DF2, 0.50 (55%) in r²SCAN+rVV10, 0.35 (39%) in optB88-vdW and 0.16 (18%) in RPBE. On average rev-vdW-DF2 put the 7 from the gas 0.56 eV (77%) too low, the 5 splittings on the surface 0.29 eV (31%) too low and the 3 recombinations 0.28 eV (22%) too high. In rev-vdW-DF2, 29 differences between them of over 0.2 eV (0.87 on average) were 58% off, and 86% had the right sign. So rev-vdW-DF2 missed our pass mark (0.2 eV and 25%, with differences under 50% off and 85% right in sign). RPBE met it. Trends between faces are barely tested. No measured case had a halogen, a precursor or a large ligand, or was on Mo or a silicide.", "In all 26 whole reactions that were checked against tabulated enthalpies (of metal halides, carbonyls and RuO₄), all four methods put the way from the gaseous precursor to the film too far uphill, by a mean 1.6 to 1.9 eV a molecule (47% to 57% of the mean size). Their spread doesn't show this error, and how it's shared among the steps is unknown.", "A random 162 steps were searched again on PET-MAD alone, about three times as hard and from another seed. In rev-vdW-DF2 its top was over 0.1 eV lower (about 14% of a typical barrier) in 24, and that much higher in 11. Only 10 of the lower ones were converged saddles that lead to the products, and those were at most 0.5 eV lower.", "As a test of the program alone, VASP made r²SCAN+rVV10 single points on the same structures for 1099 steps of smaller fragments without spin. Its barriers differed from our DFT code's by a mean 0.004 eV (0.6% of their mean size), and by at most 0.03."], "outcome": "The top is a saddle that was converged on DFT's forces, with a negative curvature along its mode. DFT relaxations from its two sides gave the structures before and after it. Those could stop at 0.05 eV/Å, so either may be a shelf and no true minimum.", "top_above_the_reactants_eV": {"rev-vdW-DF2": 0.3, "r²SCAN+rVV10": 0.33, "optB88-vdW": 0.24, "RPBE": 0.18, "range": "0.15 eV, 57% of their mean size (0.09 eV without RPBE)"}, "reaction_energy_eV": {"rev-vdW-DF2": 0.08, "r²SCAN+rVV10": 0.03, "optB88-vdW": 0.04, "RPBE": -0.2, "range": "0.28 eV, of values near zero (0.05 eV without RPBE)", "signs": "differ, but only by RPBE's"}, "rates": {"about": "By transition-state theory, at kT/h over the highest in free energy of the top and the two sides, with no tunnelling, diffusion or count of equivalent paths. Where two fragments meet, a constant is per site, and is to be multiplied by both coverages. The adsorbate's atoms vibrate harmonically on a rigid slab, with imaginary modes and those under 50 cm⁻¹ raised to that, which understates the entropy of what is loosely bound.", "°C": [200, 300, 400], "forward": {"rev-vdW-DF2_zero_point_change_to_the_top_eV": -0.01, "rev-vdW-DF2_prefactor_over_the_top_at_300_°C_per_s": "8.5e+12", "log10_rate_constant_per_s": {"rev-vdW-DF2": [9.8, 10.4, 10.8], "r²SCAN+rVV10": [9.5, 10.1, 10.5], "optB88-vdW": [10.5, 10.9, 11.3], "RPBE": [11.1, 11.5, 11.7], "range": [1.6, 1.4, 1.2], "range_without_RPBE": [1.0, 0.8, 0.8]}}, "backward": {"rev-vdW-DF2_zero_point_change_to_the_top_eV": -0.01, "rev-vdW-DF2_prefactor_over_the_top_at_300_°C_per_s": "4.2e+12", "log10_rate_constant_per_s": {"rev-vdW-DF2": [10.3, 10.7, 11.0], "r²SCAN+rVV10": [9.5, 10.0, 10.4], "optB88-vdW": [10.6, 10.9, 11.2], "RPBE": [8.7, 9.4, 9.9], "range": [1.9, 1.5, 1.3], "range_without_RPBE": [1.1, 0.9, 0.8]}}}, "in_rev-vdW-DF2": {"apart": {"Ti(CH3)Cl2*": "Ti to 4 Si and 2 Ti; C to 1 Si; Cl to 1 Ti", "Ti(CH3)Cl*": "Ti to 4 Si and 1 Ti; C to 1 Si", "Cl*": "Cl to 1 Si and 1 Ti"}, "along_the_path": {"before": {"eV_against_the_top_on_the_structures_mesh": -0.31, "parting_Ti1–Cl6_Å": 2.43, "bonded": "Ti to 4 Si and 2 Ti; C to 1 Si; Cl to 1 Ti"}, "top": {"eV_against_the_top_on_the_structures_mesh": 0.0, "parting_Ti1–Cl6_Å": 3.38, "bonded": "Ti to 4 Si and 1 Ti; C to 1 Si; Cl to 1 Ti"}, "after": {"eV_against_the_top_on_the_structures_mesh": -0.25, "parting_Ti1–Cl6_Å": 4.37, "bonded": "Ti to 4 Si and 1 Ti; C to 1 Si; Cl to 1 Si and 1 Ti"}}, "at_the_top": {"bonds_to_the_slab_Å": {"Ti1–Si(s)": [2.58, 2.65, 2.68, 2.71], "Ti1–Ti(s)": [2.77], "C2–Si(s)": [1.99], "Cl6–Ti(s)": [2.51]}, "own_bonds_Å": {"Ti1–C2": 2.56, "Ti1–H3": 2.14, "C2–H3": 1.12, "C2–H4": 1.1, "C2–H5": 1.1, "Ti1–Cl7": 2.24}, "bader_charge_e": -0.47, "bader_charges_e": {"Ti1": 1.34, "C2": -0.69, "H3": -0.01, "H4": 0.06, "H5": 0.03, "Cl6": -0.63, "Cl7": -0.58}, "work_function_eV": {"clean": 4.68, "with_it": 5.07}, "d_band_centre_of_the_bonded_atoms_when_clean_eV": 1.08, "largest_move_of_a_slab_atom_Å": 0.48, "wavenumbers_cm-1": "65i 51 58 69 108 136 149 176 181 205 235 400 451 703 742 1263 1332 1416 2805 2954 3020", "structure_Å": "Ti1 0.00 0.00 0.92; C2 1.28 2.05 1.77; H3 0.48 1.53 2.35; H4 2.22 1.84 2.30; H5 1.01 3.11 1.89; Cl6 3.23 -0.68 1.63; Cl7 -0.58 -0.81 2.93; Ti(s) -0.01 0.32 -1.83; Si(s) 1.64 1.82 -0.18; Si(s) -1.11 -1.96 -0.59; Si(s) -1.81 1.65 0.10; Si(s) 1.20 -2.16 -0.03; Ti(s) 2.91 -0.44 -0.85"}}, "run_times": ["a search for a fragment's poses with the learned potential PET-MAD (79 atoms): 556 s on 16 vCPUs (AMD EPYC).", "a search for a step's saddles with the learned potential PET-MAD (79 atoms): 1,073 s on 16 vCPUs (AMD EPYC).", "rev-vdW-DF2 search for a saddle and its ends in our DFT code, with the learned potential PET-MAD choosing the steps (79 atoms): 800 s on 16 vCPUs (AMD EPYC).", "rev-vdW-DF2 relaxation of a slab in our DFT code (72 atoms): 25 s on 16 vCPUs (AMD EPYC).", "rev-vdW-DF2 single point on a slab in our DFT code, with a search for lower electronic states, 3 runs (72 to 79 atoms): 15 to 230 s each on 16 vCPUs (AMD EPYC).", "r²SCAN+rVV10 single point on a slab in our DFT code, with a search for lower electronic states, 2 runs (72 to 79 atoms): 68 to 132 s each on 16 vCPUs (AMD EPYC).", "optB88-vdW single point on a slab in our DFT code, with a search for lower electronic states, 2 runs (72 to 79 atoms): 23 to 61 s each on 16 vCPUs (AMD EPYC).", "RPBE single point on a slab in our DFT code, with a search for lower electronic states, 2 runs (72 to 79 atoms): 31 to 48 s each on 16 vCPUs (AMD EPYC).", "searches for saddles and their ends with a learned potential, and not DFT (79 atoms): 21 s on one shared H100.", "rev-vdW-DF2 force constants of an adsorbate by finite differences in our DFT code, 2 runs (79 atoms): 272 to 330 s each on 16 vCPUs (AMD EPYC)."]}